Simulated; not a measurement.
{"formula": "Ba2Sr3InGa5", "space_group": "P-6m2", "property": "relaxed structure and formation energy", "method": {"name": "r²SCAN", "program": "dft", "known_error": "On alloys and other crystals with few anions or none in our tests, it missed measured formation enthalpies by 0.05 eV per atom and volumes by 1.5% on average. Its competing phases and elements may have used any of our builds. Put on one zero, their energies agreed within 0.13 meV per atom in nine of ten, but about one magnetic run in fifty ended in another state."}, "notes": ["A learned potential took the relaxation's first steps, and DFT finished it. No distortion of lower symmetry was looked for, except any that an order of spins or orbitals brings, so the crystal may be unstable against one.", "The hull is built from a list of measured and predicted phases of these elements, in the same method. Most of those were relaxed by a learned potential and then loosely by DFT, which in a few left the potential's cell as it was.", "The states at the Fermi level are averaged over about 0.1 eV.", "A label such as Sr1 counts that element's sites, in the structure's order.", "Our list of phases has no other structure of this formula, so none was compared."], "values": {"formation_energy_eV_per_atom": -0.503, "energy_above_hull_meV_per_atom": 38, "cohesive_energy_eV_per_atom": 2.87, "band_gap_eV": 0.0, "states_at_fermi_level_per_eV_per_atom": 0.67, "unenhanced_sommerfeld_coefficient_mJ_per_K2_per_mol_of_atoms": 1.59, "density_g_per_cm3": 5.14, "volume_Å3_per_atom": 29.39, "magnetic_order": "none", "list_of_orders": [{"order": "parallel spins", "energy_meV_per_magnetic_atom": -5.5}, {"order": "no moments", "energy_meV_per_magnetic_atom": 0}], "dimensions_of_bonding": 3, "is_polar": false, "nearest_neighbours_Å": {"Ga–Ga": 2.66, "Sr–Ga": 3.4, "Sr–In": 3.4, "Ba–Ga": 3.58}, "neighbours": {"Ba": "6 Ga (3 at 3.58 and 3 at 3.63 Å), 6 Sr (3 at 3.68 and 3 at 4.03 Å), 3 In at 4.03 Å and 1 Ba at 4.34 Å", "Sr1": "3 In at 3.40 Å, 2 Ga at 3.44 Å and 6 Ba at 4.03 Å", "Sr2": "9 Ga (3 at 3.40 and 6 at 3.45 Å), 1 In at 3.58 Å, 1 Sr at 3.59 Å and 3 Ba at 3.68 Å", "In": "5 Sr (3 at 3.40 and 2 at 3.58 Å) and 6 Ba at 4.03 Å", "Ga1": "3 Ga at 2.66 Å, 4 Sr (3 at 3.40 and 1 at 3.44 Å) and 3 Ba at 3.63 Å", "Ga2": "6 Ga (2 at 2.66, 2 at 2.74 and 2 at 3.15 Å), 4 Sr at 3.45 Å and 2 Ba at 3.58 Å [icosahedron]"}, "lowest_mixture_of_other_formulas": [{"formula": "SrGa2", "space_group": "P6/mmm", "share_of_atoms": 0.364, "formation_energy_eV_per_atom": -0.602, "structure_is_from": "the Materials Project"}, {"formula": "Sr8Ga7", "space_group": "P2_13", "share_of_atoms": 0.284, "formation_energy_eV_per_atom": -0.481, "structure_is_from": "the Materials Project"}, {"formula": "BaIn", "space_group": "Cmcm", "share_of_atoms": 0.182, "formation_energy_eV_per_atom": -0.579, "structure_is_from": "the Materials Project"}, {"formula": "Ba8Ga7", "space_group": "P2_13", "share_of_atoms": 0.171, "formation_energy_eV_per_atom": -0.468, "structure_is_from": "the Materials Project"}], "energy_above_that_mixture_meV_per_atom": 38}, "structure": {"cell": {"a": 5.891, "c": 10.755}, "sites": [["Ba", "2g", 0, 0, 0.2015], ["Sr", "1c", "1/3", "2/3", 0], ["Sr", "2i", "2/3", "1/3", 0.333], ["In", "1e", "2/3", "1/3", 0], ["Ga", "2h", "1/3", "2/3", 0.3195], ["Ga", "3k", 0.1549, 0.8451, 0.5]], "relaxed_in": "r²SCAN", "before_relaxation": {"source": "a calculated one from the Open Quantum Materials Database", "space_group": "P-6m2", "cell": {"a": 5.902, "c": 10.764}, "sites": [["Ba", "2g", 0, 0, 0.2], ["Sr", "1c", "1/3", "2/3", 0], ["Sr", "2i", "2/3", "1/3", 0.3327], ["In", "1e", "2/3", "1/3", 0], ["Ga", "2h", "1/3", "2/3", 0.3141], ["Ga", "3k", 0.1576, 0.8424, 0.5]]}}, "notes_on_the_results": {"notes": ["The formation energy is relative to bcc Ba, fcc Sr (ferromagnetic in r²SCAN, unlike the real metal; the moments lower that metal by about 8 meV per Sr atom), tetragonal In and α-Ga.", "This is the lowest state found from five collinear starts. The list's distances and energies, per In, are from rougher runs with fewer k-points, on the structure relaxed from parallel spins. With the full k-points, and relaxed only where that promised a gain, none of them keeps its moments."]}, "run_times": {"relaxation_and_ground_state": ["The learned potential PET-MAD, first guess at the structure, which DFT may not use (11 atoms): 19 s on 4 vCPUs (AMD EPYC).", "r²SCAN single point, 5 runs (11 atoms): from 14 s (144 k-points, light settings) to 43 s (405 k-points) on 4 vCPUs (AMD EPYC), summing to 2.5 min.", "r²SCAN single point, 5 runs (spin-polarised): from 19 s (22 atoms, 72 k-points, light settings) to 35 s (11 atoms, 405 k-points) on 16 vCPUs (AMD EPYC), summing to 2.4 min.", "r²SCAN relaxation, 2 runs (11 atoms, 196 k-points, spin-polarised, 5 steps): 43 to 48 s each on 16 vCPUs (AMD EPYC).", "r²SCAN single point with band energies (11 atoms, 196 k-points, bands at 84 k-points): 18 s on 16 vCPUs (AMD EPYC).", "Together these used 78 vCPU-minutes."]}}